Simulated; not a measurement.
{"material": "amorphous SiO₂/largely crystalline HfO₂ with an oxide layer of 75% La and 25% Ga", "family": "dipole layers between amorphous silica and largely crystalline hafnia", "design": {"dopant": "La", "codopant": "Ga", "share": 25}, "added_cations_1e14_per_cm2": {"Ga": 1.81, "La": 5.44}, "method": "Learned potentials made this structure. NEP89 quenched the two films, and PET-MAD relaxed them, and then, with every mass set to 25 u, melted the middle of the stack at 5000 K, held it at 3200 K for 4.5 ps, cooled it to 1400 K in 9 ps and then to 100 K, and relaxed it. r²SCAN at 500 eV (PAW, Γ point, dipole correction) then relaxed it for up to 12 steps, towards 0.12 eV/Å. Atoms tagged 0 stayed where the potentials put them, and those tagged 2 moved as one body. The undoped stacks' and crystalline oxides' values were calculated beforehand in the DFT code, with the same PAW files. A threshold shift is the vacuum step of a blank, which is the same stack with a layer of HfO₂, less this stack's.", "check_against_measurements": "This method missed its check: for six elements, differences between mean shifts were 0.32 V off, where 0.25 was allowed and predicting no change gives 0.44. That supports a large change's direction, and not its size. The other quantities are unchecked. No measured shift was compared for Ga.", "limits": "There is no silicon channel, gate metal or fixed charge, and the layer was put at the interface by hand. The potentials have no explicit long-range electrostatics. PET-MAD's energies favour large dipoles more than r²SCAN's do, so it probably exaggerates differences between layers. The slab's free faces can set its gap. The melt's height is fixed by an assumed volume for each oxide, which the added thickness mostly repeats.", "note": "This is one small glass. Its step scatters from glass to glass by 0.6 to 1.2 V, depending on the layer, so only the mean of many is a prediction. A state's shares are as the DFT code divides it among the atoms, and another division would give other shares.", "zero_of_the_shifts": "The blank only adds HfO₂ to HfO₂, which should shift nothing, yet its vacuum step lies 0.26 ± 0.05 V from that of the stack with no layer, for an unknown cause. So the zero of these shifts is unsure by about that much, and those from the blank were mostly more negative than the measured ones.", "threshold_shift_of_all_cells_V": {"mean": -0.557, "standard_error": 0.062, "cells": 128, "mean_from_the_stack_with_no_layer": -0.292}, "r2SCAN": {"vacuum_step_hafnia_less_silica_eV": -0.518, "slab_gap_eV": 4.249, "highest_filled_state_shares": {"Si": 0.0, "O": 0.96, "Hf": 0.04, "La": 0.01, "Ga": 0.0}, "lowest_empty_state_shares": {"Si": 0.05, "O": 0.58, "Hf": 0.05, "La": 0.27, "Ga": 0.05}, "threshold_shift_V": -0.955, "largest_force_left_eV_per_angstrom": 0.091, "dopants": {"Ga": {"effective_coordination_number": 4.01, "oxygen_bond_angstrom": 1.873, "share_of_its_oxygens_on_Si": 0.29, "share_of_its_oxygens_on_Hf": 0.43}, "La": {"effective_coordination_number": 5.63, "oxygen_bond_angstrom": 2.426, "share_of_its_oxygens_on_Si": 0.43, "share_of_its_oxygens_on_Hf": 0.64}}, "Si_O_Si_bridges": 42, "oxygens_on_one_Si": 12, "O_O_bonds": 0}, "structure_from_the_learned_potentials": {"cell_angstrom": [10.5, 10.5, 29.0], "elements": "Si Si O O O O O Si O O Si O O O Si O O O Si O O Si Si O O O O Si O O O O Si O Si O Si O Si O O O O O Si O Si Si Si O O Si Si O O O O O O Si O O O O O Si O Si Si O Si O O O O Hf O Hf Hf Hf O O O O O O Hf Hf Hf O O O Hf Hf Hf O O O O O Hf O O O O Hf Hf O O Hf O Hf O O O Hf Hf O O O Hf Hf O O Hf O Hf Hf O Hf O Hf O O O O O O O O O O O O La O O O O La Ga La La O La O O O O O O O Ga La", "tags": "00011101010000001100100100011011000111101101111110000000010110110001011022212212211211211212211211212222111122221212121212111122212211111111222211111111111111111111", "positions_angstrom": [[7.484, 8.54, 6.05], [7.099, 0.85, 6.039], [1.597, 6.34, 5.708], [5.291, 0.073, 11.987], [5.973, 2.477, 11.045], [4.27, 5.388, 14.17], [4.735, 9.194, 8.717], [2.301, 7.454, 11.14], [6.748, 2.186, 5.173], [0.334, 10.176, 11.246], [2.865, 2.581, 6.176], [6.34, 3.605, 7.283], [8.898, 7.745, 6.097], [1.711, 3.65, 5.739], [1.023, 4.974, 6.35], [5.766, 0.5, 6.939], [5.425, 4.795, 12.015], [9.194, 2.764, 16.047], [5.43, 6.338, 5.814], [4.28, 2.982, 5.535], [1.621, 4.299, 18.263], [6.027, 9.98, 8.189], [9.657, 0.68, 7.869], [9.687, 1.976, 11.037], [5.428, 6.012, 7.429], [2.886, 7.628, 7.665], [1.308, 4.886, 7.952], [5.464, 3.965, 10.628], [1.295, 6.473, 10.321], [9.919, 5.189, 6.158], [6.411, 0.338, 9.528], [3.49, 6.578, 11.803], [6.574, 5.019, 8.066], [10.076, 2.051, 8.664], [5.82, 3.424, 5.742], [1.658, 2.708, 10.084], [8.576, 6.484, 15.604], [8.279, 10.257, 11.8], [4.737, 6.097, 12.762], [6.456, 7.503, 5.384], [3.934, 1.27, 9.96], [10.191, 4.491, 9.84], [7.07, 8.876, 7.599], [5.808, 7.226, 13.122], [9.397, 0.332, 10.817], [6.472, 4.762, 9.642], [9.49, 3.741, 14.75], [5.405, 0.985, 10.643], [1.208, 9.93, 12.532], [3.097, 2.569, 7.775], [2.08, 8.963, 5.579], [1.762, 10.338, 6.409], [2.645, 7.499, 6.06], [8.332, 1.097, 7.059], [2.472, 10.2, 7.853], [7.482, 9.965, 5.239], [10.321, 6.966, 8.109], [2.701, 8.623, 10.103], [4.007, 6.961, 5.371], [0.51, 5.741, 9.098], [2.175, 6.849, 15.548], [2.395, 1.121, 5.655], [9.301, 10.321, 9.224], [4.013, 3.856, 9.911], [0.201, 0.15, 6.739], [9.241, 6.435, 6.987], [7.943, 5.784, 7.679], [0.034, 2.87, 9.947], [3.154, 8.936, 8.587], [0.548, 9.844, 14.036], [3.122, 2.578, 9.398], [5.884, 4.93, 5.086], [5.573, 4.208, 21.897], [5.576, 7.708, 21.89], [8.101, 0.714, 22.091], [0.198, 7.738, 19.857], [8.098, 7.712, 22.088], [4.317, 0.708, 23.474], [5.506, 0.732, 19.722], [9.567, 4.21, 23.486], [2.847, 7.705, 22.081], [4.215, 0.632, 17.82], [6.627, 2.47, 20.346], [0.326, 0.721, 21.893], [0.476, 3.218, 14.354], [6.924, 0.824, 18.366], [4.318, 4.206, 23.48], [10.478, 0.699, 19.698], [2.721, 9.489, 18.437], [5.607, 2.46, 23.854], [8.972, 7.038, 17.115], [0.322, 4.208, 21.903], [9.567, 7.711, 23.475], [7.949, 5.823, 18.48], [0.094, 4.203, 19.719], [3.167, 2.454, 23.909], [3.976, 7.833, 18.044], [9.454, 6.132, 19.815], [0.358, 9.463, 23.837], [4.253, 2.646, 19.495], [1.735, 9.459, 22.37], [0.325, 7.707, 21.893], [2.851, 0.711, 22.084], [3.168, 9.456, 23.895], [1.482, 5.938, 20.252], [8.163, 2.489, 17.823], [5.546, 4.177, 19.845], [9.489, 0.784, 17.685], [8.417, 5.966, 23.908], [9.57, 0.712, 23.478], [5.578, 0.718, 21.895], [1.731, 2.458, 22.383], [2.375, 2.507, 16.394], [5.606, 9.459, 23.842], [1.509, 9.483, 20.221], [6.983, 5.96, 22.38], [2.63, 2.447, 18.382], [8.098, 4.211, 22.1], [8.231, 3.616, 13.771], [3.168, 5.961, 23.906], [5.367, 7.79, 19.755], [6.986, 9.463, 22.378], [7.122, 5.707, 15.811], [6.581, 2.26, 16.368], [2.097, 8.596, 14.819], [9.408, 2.397, 19.724], [4.316, 7.705, 23.47], [1.73, 5.955, 22.382], [8.42, 9.462, 23.906], [2.765, 6.093, 18.5], [0.357, 5.963, 23.854], [6.983, 2.462, 22.385], [9.523, 9.35, 19.565], [4.194, 9.552, 19.876], [6.776, 5.957, 20.25], [6.321, 9.656, 15.903], [9.274, 4.283, 18.143], [6.543, 7.422, 18.128], [6.673, 9.399, 20.176], [3.946, 9.019, 14.292], [8.419, 2.461, 23.914], [5.606, 5.96, 23.846], [0.359, 2.458, 23.857], [2.847, 4.207, 22.097], [7.082, 9.146, 13.41], [8.432, 7.769, 14.651], [9.701, 5.345, 15.164], [1.444, 2.523, 20.17], [4.806, 1.384, 14.597], [5.099, 7.102, 16.023], [5.433, 0.766, 16.314], [0.592, 1.158, 15.865], [7.97, 9.36, 17.727], [3.853, 5.258, 17.016], [2.214, 4.586, 15.33], [4.251, 5.884, 19.813], [1.692, 8.298, 12.439], [6.751, 4.174, 18.265], [2.09, 9.686, 16.409], [2.45, 0.433, 12.694], [1.47, 7.729, 18.317], [1.516, 0.76, 18.346], [4.093, 0.194, 13.424], [6.188, 3.582, 14.583]]}, "structure_after_r2SCAN": {"cell_angstrom": [10.5, 10.5, 29.0], "elements": "Si Si O O O O O Si O O Si O O O Si O O O Si O O Si Si O O O O Si O O O O Si O Si O Si O Si O O O O O Si O Si Si Si O O Si Si O O O O O O Si O O O O O Si O Si Si O Si O O O O Hf O Hf Hf Hf O O O O O O Hf Hf Hf O O O Hf Hf Hf O O O O O Hf O O O O Hf Hf O O Hf O Hf O O O Hf Hf O O O Hf Hf O O Hf O Hf Hf O Hf O Hf O O O O O O O O O O O O La O O O O La Ga La La O La O O O O O O O Ga La", "tags": "00011101010000001100100100011011000111101101111110000000010110110001011022212212211211211212211211212222111122221212121212111122212211111111222211111111111111111111", "positions_angstrom": [[7.484, 8.54, 6.05], [7.099, 0.85, 6.039], [1.597, 6.34, 5.708], [5.259, 0.012, 11.91], [5.961, 2.467, 11.055], [4.218, 5.446, 14.016], [4.735, 9.194, 8.717], [2.278, 7.459, 11.086], [6.748, 2.186, 5.173], [0.306, 10.113, 11.118], [2.865, 2.581, 6.176], [6.34, 3.605, 7.283], [8.898, 7.745, 6.097], [1.711, 3.65, 5.739], [1.023, 4.974, 6.35], [5.766, 0.5, 6.939], [5.435, 4.833, 11.935], [9.144, 2.932, 15.685], [5.43, 6.338, 5.814], [4.28, 2.982, 5.535], [1.504, 4.468, 17.86], [6.027, 9.98, 8.189], [9.657, 0.68, 7.869], [9.741, 1.981, 11.036], [5.428, 6.012, 7.429], [2.886, 7.628, 7.665], [1.308, 4.886, 7.952], [5.485, 3.95, 10.592], [1.278, 6.461, 10.3], [9.919, 5.189, 6.158], [6.414, 0.365, 9.498], [3.516, 6.606, 11.654], [6.574, 5.019, 8.066], [10.076, 2.051, 8.664], [5.82, 3.424, 5.742], [1.674, 2.747, 10.066], [8.694, 6.622, 15.393], [8.251, 10.382, 11.729], [4.731, 6.146, 12.637], [6.456, 7.503, 5.384], [3.932, 1.278, 9.938], [10.171, 4.491, 9.819], [7.07, 8.876, 7.599], [5.792, 7.258, 13.036], [9.404, 0.363, 10.76], [6.52, 4.733, 9.631], [9.505, 3.921, 14.422], [5.396, 0.977, 10.62], [1.162, 9.898, 12.419], [3.097, 2.569, 7.775], [2.08, 8.963, 5.579], [1.762, 10.338, 6.409], [2.645, 7.499, 6.06], [8.332, 1.097, 7.059], [2.472, 10.2, 7.853], [7.482, 9.965, 5.239], [10.321, 6.966, 8.109], [2.661, 8.654, 10.084], [4.007, 6.961, 5.371], [0.495, 5.733, 9.088], [2.18, 6.908, 15.637], [2.395, 1.121, 5.655], [9.263, 10.315, 9.186], [4.043, 3.866, 9.864], [0.201, 0.15, 6.739], [9.241, 6.435, 6.987], [7.943, 5.784, 7.679], [0.049, 2.882, 9.939], [3.154, 8.936, 8.587], [0.448, 9.847, 13.885], [3.133, 2.59, 9.389], [5.884, 4.93, 5.086], [5.446, 4.383, 21.518], [5.449, 7.884, 21.512], [7.974, 0.89, 21.712], [0.06, 7.88, 19.484], [7.971, 7.888, 21.709], [4.19, 0.883, 23.096], [5.417, 0.9, 19.366], [9.44, 4.386, 23.107], [2.72, 7.88, 21.702], [4.175, 0.738, 17.5], [6.511, 2.644, 19.975], [0.199, 0.896, 21.514], [0.457, 3.334, 13.997], [6.842, 0.994, 18.011], [4.191, 4.381, 23.101], [10.39, 0.855, 19.345], [2.633, 9.667, 18.156], [5.48, 2.635, 23.475], [9.048, 7.22, 16.894], [0.196, 4.384, 21.524], [9.44, 7.886, 23.096], [7.836, 5.951, 18.104], [-0.014, 4.389, 19.352], [3.04, 2.629, 23.53], [3.899, 8.008, 17.704], [9.332, 6.266, 19.485], [0.232, 9.638, 23.458], [4.149, 2.78, 19.153], [1.608, 9.634, 21.991], [0.198, 7.882, 21.514], [2.724, 0.886, 21.705], [3.041, 9.631, 23.516], [1.368, 6.101, 19.854], [8.121, 2.638, 17.482], [5.409, 4.35, 19.453], [9.422, 0.926, 17.321], [8.29, 6.141, 23.529], [9.443, 0.887, 23.099], [5.451, 0.894, 21.516], [1.604, 2.634, 22.004], [2.322, 2.61, 16.065], [5.479, 9.634, 23.463], [1.385, 9.674, 19.874], [6.856, 6.136, 22.001], [2.528, 2.65, 18.059], [7.971, 4.387, 21.721], [8.253, 3.918, 13.428], [3.041, 6.136, 23.527], [5.254, 7.945, 19.396], [6.858, 9.638, 21.999], [7.262, 5.834, 15.672], [6.592, 2.334, 15.994], [1.981, 8.578, 14.732], [9.319, 2.556, 19.357], [4.189, 7.881, 23.091], [1.604, 6.131, 22.003], [8.293, 9.637, 23.527], [2.655, 6.272, 18.097], [0.23, 6.138, 23.475], [6.856, 2.637, 22.006], [9.423, 9.521, 19.242], [4.086, 9.705, 19.584], [6.656, 6.106, 19.863], [6.314, 9.784, 15.563], [9.192, 4.44, 17.778], [6.467, 7.568, 17.768], [6.576, 9.558, 19.779], [3.828, 8.978, 14.194], [8.292, 2.636, 23.535], [5.48, 6.135, 23.468], [0.232, 2.633, 23.478], [2.72, 4.382, 21.718], [7.108, 9.192, 13.273], [8.564, 7.874, 14.407], [9.822, 5.492, 14.92], [1.34, 2.723, 19.812], [4.705, 1.46, 14.372], [5.07, 7.164, 15.774], [5.406, 0.879, 16.042], [0.519, 1.264, 15.538], [7.893, 9.511, 17.441], [3.884, 5.255, 16.832], [2.153, 4.647, 15.091], [4.119, 6.076, 19.462], [1.636, 8.252, 12.383], [6.667, 4.281, 17.913], [1.99, 9.848, 16.141], [2.404, 0.394, 12.55], [1.389, 7.944, 18.01], [1.448, 0.948, 18.016], [4.027, 0.152, 13.33], [6.232, 3.673, 14.3]]}, "run_times": ["melt and quench of 2 cells with the learned potential PET-MAD, 64 runs (164 atoms): 2,234 to 7,259 s each on 4 vCPUs (AMD EPYC, Intel Xeon).", "r²SCAN relaxation, 128 runs (164 atoms): 120 to 1,363 s each on 16 vCPUs (AMD EPYC, Intel Xeon).", "HSE06 single point, 4 runs (164 atoms): 431 to 812 s each on 16 vCPUs (AMD EPYC, Intel Xeon)."]}